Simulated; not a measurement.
{"material": "amorphous Be₀.₇In₀.₃O₁.₁₅ on Si", "family": "amorphous insulators on silicon, germanium and other cubic channels", "design": {"channel": "Si", "host": "Be", "guest": "In", "share": 0.3, "nitrogen": 0}, "what": "one periodic stack of amorphous Be₀.₇In₀.₃O₁.₁₅ and Si(001), with two interfaces", "formula": "Be51In22O100Si88", "method": "A stack is periodic, with two abrupt interfaces on Si(001), and has no native oxide, interlayer, hydrogen or fixed charge. The insulator has just enough extra anions to take the electrons of the faces' cut bonds. The insulator was melted and quenched between the faces by the learned potential PET-MAD, with every mass set to 25 u, under restraints that keep the channel whole, its back bonds free of anions, the anions apart and the film unpolarised. Then r²SCAN relaxed it for up to about eight steps at one k-point, with the channel's inner planes held, and lined up the two sides by the potentials at their atoms. The insulator's edges are medians over 6 cells of the glass alone, which PET-MAD quenched and r²SCAN relaxed. They are from PBE0 with 1/ε∞ of exact exchange, in one snapshot of PET-MAD's zero-point and 300 K vibrations. The channel's edges are HSE06's at r²SCAN's lattice, with the valence edge raised as spin–orbit coupling raises r²SCAN's. The code is our DFT code, but for the channel's lattice and spin–orbit shift and the glass's ε∞, which are VASP's.", "check_against_measurements": {"summary": "This method failed its check, against internal photoemission from one group on 12 channels and photoemission from seven groups on silicon. Between channels, a change in the insulator's conduction edge over the channel's valence edge was 0.68 eV off (root mean square), where 0.5 was allowed and predicting no change gives 0.70. A change of insulator was 0.69 eV off for electrons, against 0.64, and 0.87 for holes, against 0.92. Without silica, both were about twice as far off as predicting no change. Against internal photoemission, the conduction edges of insulators other than silica lay 0.5 eV too low on silicon, on average, and 0.5 eV too high on germanium. Barriers for holes were 0.7 eV too high on average, and Al₂O₃'s and HfO₂'s on silicon 0.9 to 2.3 eV too high. Nine of the alloy channels weren't compared, SiGe among them. The channel's gap, which the barrier for electrons subtracts, is unchecked, as are the density, the permittivity and the bonds.", "properties": {}}, "caveats": ["The potential feels no long-range field, and it sets where the ions near the interface end up, and so the interface's dipole. Melting eight pairs again in r²SCAN moved their mean barriers by up to 0.7 eV, and the standard errors leave that out.", "A stack has a gap if r²SCAN gives it over 0.3 eV at its one k-point. The others are averaged in, and the mean is unsound if they are the majority.", "By our own rule, a cell is partly crystallised if its cations' strongest Bragg peak is over half a perfect crystal's. Glassy ones have 0.15 to 0.4 of it, and some lie between.", "The hybrid's gaps of these glasses can miss those of real films by about 2 eV either way. Silica's is 9.9 eV against a measured 8.9 (Afanas'ev and Stesmans, 2000)."], "this_stack": {"electron_barrier_ev": null, "hole_barrier_ev": null, "r2scan_gap_at_one_k_point_ev": 0.062}, "mean_of_all_stacks": {"electron_barrier_ev": null, "hole_barrier_ev": null, "percent_with_a_gap": 0.0}, "partly_crystallised": false, "strongest_bragg_peak_of_the_cations": 0.167, "mean_atom_of_the_channel_faces": {"bonds_to_insulator_anions": 2.062, "bonds_to_insulator_cations": 0.0, "bonds_along_the_face": 0.0, "share_with_under_four_bonds": 0.0}, "largest_force_left_ev_angstrom": 1.207, "quench_ps": 14.7, "structure_from_learned_potential": {"lattice_angstrom": [[10.88, 0.0, 0.0], [0.0, 10.88, 0.0], [0.0, 0.0, 31.344]], "sites_fractional": [["Si", 0.0262, 0.0304, 0.4338], ["Si", 0.2452, 0.2295, 0.4359], ["Si", 0.0206, 0.5238, 0.4345], ["Si", 0.2111, 0.7533, 0.4316], ["Si", 0.5178, 0.0244, 0.4394], ["Si", 0.7208, 0.2386, 0.438], ["Si", 0.504, 0.5243, 0.435], ["Si", 0.7109, 0.7353, 0.4344], ["Si", 0.1303, 0.3756, 0.3935], ["Si", 0.3769, 0.121, 0.3909], ["Si", 0.116, 0.8886, 0.3857], ["Si", 0.365, 0.6367, 0.3928], ["Si", 0.6158, 0.3779, 0.3925], ["Si", 0.8694, 0.1323, 0.3947], ["Si", 0.6173, 0.8823, 0.3915], ["Si", 0.866, 0.6255, 0.394], ["Si", 0.9997, 0.2524, 0.3495], ["Si", 0.2538, 0.0015, 0.3456], ["Si", 0.9924, 0.7492, 0.3477], ["Si", 0.2506, 0.5015, 0.3484], ["Si", 0.4979, 0.2505, 0.3478], ["Si", 0.7522, 0.0018, 0.349], ["Si", 0.4967, 0.7524, 0.348], ["Si", 0.747, 0.4983, 0.3487], ["Si", 0.125, 0.125, 0.3037], ["Si", 0.375, 0.375, 0.3037], ["Si", 0.125, 0.625, 0.3037], ["Si", 0.375, 0.875, 0.3037], ["Si", 0.625, 0.125, 0.3037], ["Si", 0.875, 0.375, 0.3037], ["Si", 0.625, 0.625, 0.3037], ["Si", 0.875, 0.875, 0.3037], ["Si", 0.0, 0.0, 0.2603], ["Si", 0.25, 0.25, 0.2603], ["Si", 0.0, 0.5, 0.2603], ["Si", 0.25, 0.75, 0.2603], ["Si", 0.5, 0.0, 0.2603], ["Si", 0.75, 0.25, 0.2603], ["Si", 0.5, 0.5, 0.2603], ["Si", 0.75, 0.75, 0.2603], ["Si", 0.125, 0.375, 0.2169], ["Si", 0.375, 0.125, 0.2169], ["Si", 0.125, 0.875, 0.2169], ["Si", 0.375, 0.625, 0.2169], ["Si", 0.625, 0.375, 0.2169], ["Si", 0.875, 0.125, 0.2169], ["Si", 0.625, 0.875, 0.2169], ["Si", 0.875, 0.625, 0.2169], ["Si", 0.0, 0.25, 0.1736], ["Si", 0.25, 0.0, 0.1736], ["Si", 0.0, 0.75, 0.1736], ["Si", 0.25, 0.5, 0.1736], ["Si", 0.5, 0.25, 0.1736], ["Si", 0.75, 0.0, 0.1736], ["Si", 0.5, 0.75, 0.1736], ["Si", 0.75, 0.5, 0.1736], ["Si", 0.125, 0.125, 0.1302], ["Si", 0.375, 0.375, 0.1302], ["Si", 0.125, 0.625, 0.1302], ["Si", 0.375, 0.875, 0.1302], ["Si", 0.625, 0.125, 0.1302], ["Si", 0.875, 0.375, 0.1302], ["Si", 0.625, 0.625, 0.1302], ["Si", 0.875, 0.875, 0.1302], ["Si", 0.9955, 0.0049, 0.0887], ["Si", 0.2539, 0.2469, 0.0857], ["Si", 0.0066, 0.4954, 0.0853], ["Si", 0.2542, 0.7471, 0.0852], ["Si", 0.499, 0.9995, 0.0854], ["Si", 0.7515, 0.2502, 0.086], ["Si", 0.4994, 0.5014, 0.085], ["Si", 0.7577, 0.744, 0.0885], ["Si", 0.1384, 0.3765, 0.042], ["Si", 0.3763, 0.1229, 0.0395], ["Si", 0.1234, 0.8811, 0.0486], ["Si", 0.3832, 0.631, 0.0376], ["Si", 0.6281, 0.3742, 0.0428], ["Si", 0.8787, 0.1287, 0.0422], ["Si", 0.6367, 0.8735, 0.0476], ["Si", 0.8824, 0.6227, 0.0431], ["Si", 0.0334, 0.2298, 0.0017], ["Si", 0.2259, 0.0076, 0.9998], ["Si", 0.9851, 0.7791, 0.0044], ["Si", 0.3132, 0.5021, 0.9802], ["Si", 0.4909, 0.2659, 0.997], ["Si", 0.7677, 0.981, 0.002], ["Si", 0.5523, 0.7364, 0.9985], ["Si", 0.7446, 0.5116, 0.9998], ["O", 0.8899, 0.1374, 0.842], ["O", 0.4593, 0.4802, 0.4824], ["Be", 0.8391, 0.6886, 0.6006], ["O", 0.0073, 0.9546, 0.4783], ["Be", 0.4914, 0.3656, 0.5941], ["O", 0.8179, 0.449, 0.9618], ["O", 0.872, 0.874, 0.9889], ["Be", 0.3813, 0.9273, 0.7392], ["Be", 0.3813, 0.3495, 0.5109], ["Be", 0.0745, 0.5225, 0.5201], ["O", 0.7029, 0.657, 0.6215], ["O", 0.1831, 0.6146, 0.5259], ["O", 0.8052, 0.4327, 0.552], ["In", 0.8906, 0.0259, 0.7875], ["In", 0.5537, 0.7852, 0.5205], ["O", 0.9183, 0.3225, 0.6163], ["Be", 0.2749, 0.5333, 0.5506], ["In", 0.9218, 0.8652, 0.9118], ["O", 0.8463, 0.6285, 0.867], ["Be", 0.5478, 0.0843, 0.8513], ["O", 0.9404, 0.403, 0.8886], ["Be", 0.141, 0.9933, 0.8629], ["In", 0.6775, 0.4968, 0.7869], ["O", 0.9848, 0.4225, 0.7008], ["O", 0.9941, 0.7027, 0.7929], ["O", 0.9263, 0.4787, 0.8159], ["Be", 0.8383, 0.1315, 0.8875], ["Be", 0.7315, 0.6889, 0.885], ["O", 0.3324, 0.2388, 0.8056], ["Be", 0.1664, 0.2402, 0.6405], ["In", 0.9708, 0.3523, 0.7665], ["O", 0.083, 0.8396, 0.5436], ["O", 0.5779, 0.0136, 0.8926], ["Be", 0.3702, 0.0327, 0.5186], ["Be", 0.172, 0.9307, 0.7861], ["In", 0.2795, 0.4453, 0.8949], ["O", 0.5392, 0.2891, 0.7174], ["Be", 0.1643, 0.3423, 0.5623], ["O", 0.5517, 0.2242, 0.8462], ["O", 0.5042, 0.2522, 0.6235], ["In", 0.8973, 0.8314, 0.5191], ["O", 0.6058, 0.6237, 0.8822], ["O", 0.1704, 0.3923, 0.7637], ["O", 0.9244, 0.5654, 0.6168], ["Be", 0.7213, 0.7918, 0.7754], ["O", 0.9131, 0.0536, 0.921], ["O", 0.0502, 0.7647, 0.9574], ["O", 0.3966, 0.7827, 0.727], ["Be", 0.0324, 0.4156, 0.8494], ["O", 0.4796, 0.0184, 0.6419], ["O", 0.1057, 0.8778, 0.8911], ["O", 0.2862, 0.0367, 0.8536], ["O", 0.0559, 0.444, 0.5626], ["Be", 0.8382, 0.3223, 0.5207], ["O", 0.5004, 0.3608, 0.5456], ["O", 0.2727, 0.3962, 0.5391], ["O", 0.1294, 0.1352, 0.445], ["Be", 0.5462, 0.9504, 0.6786], ["Be", 0.8785, 0.0897, 0.5553], ["O", 0.4742, 0.7243, 0.6257], ["Be", 0.5226, 0.7324, 0.7451], ["O", 0.2447, 0.8115, 0.807], ["In", 0.1164, 0.0877, 0.716], ["Be", 0.0267, 0.1373, 0.9282], ["O", 0.6448, 0.6206, 0.9864], ["O", 0.6922, 0.0113, 0.9592], ["O", 0.714, 0.4018, 0.6654], ["O", 0.2539, 0.212, 0.684], ["In", 0.4342, 0.1675, 0.6828], ["O", 0.37, 0.7796, 0.5415], ["O", 0.4059, 0.0763, 0.5649], ["O", 0.7289, 0.2075, 0.9012], ["O", 0.701, 0.0677, 0.7691], ["O", 0.6219, 0.129, 0.4499], ["In", 0.0537, 0.901, 0.6083], ["O", 0.3295, 0.2665, 0.8875], ["Be", 0.0358, 0.156, 0.8422], ["Be", 0.3473, 0.0952, 0.8033], ["In", 0.3859, 0.8838, 0.5993], ["O", 0.6035, 0.6343, 0.448], ["O", 0.4676, 0.9698, 0.4852], ["Be", 0.5731, 0.4943, 0.8673], ["Be", 0.911, 0.377, 0.9347], ["O", 0.3783, 0.5726, 0.938], ["In", 0.7204, 0.2104, 0.7266], ["Be", 0.9936, 0.2143, 0.5854], ["O", 0.9025, 0.6951, 0.7075], ["Be", 0.2526, 0.1559, 0.8802], ["O", 0.1873, 0.4613, 0.9571], ["Be", 0.5788, 0.9863, 0.7697], ["Be", 0.5395, 0.4771, 0.5236], ["O", 0.8831, 0.815, 0.6187], ["O", 0.2865, 0.0153, 0.7629], ["O", 0.5435, 0.2029, 0.9561], ["Be", 0.759, 0.5634, 0.5428], ["Be", 0.2337, 0.7483, 0.5222], ["Be", 0.6136, 0.7775, 0.6263], ["O", 0.0924, 0.9108, 0.7444], ["In", 0.3896, 0.8766, 0.8453], ["In", 0.8242, 0.875, 0.6802], ["O", 0.9892, 0.9707, 0.6739], ["In", 0.7308, 0.2501, 0.6218], ["O", 0.945, 0.0795, 0.6004], ["O", 0.9616, 0.1652, 0.7484], ["Be", 0.6312, 0.1248, 0.9278], ["O", 0.2532, 0.919, 0.9597], ["O", 0.1441, 0.3946, 0.6437], ["O", 0.9921, 0.4876, 0.483], ["Be", 0.9178, 0.4404, 0.5847], ["Be", 0.6658, 0.2804, 0.8656], ["O", 0.1123, 0.1312, 0.8884], ["Be", 0.8449, 0.4791, 0.8627], ["O", 0.3331, 0.2606, 0.4753], ["O", 0.3648, 0.5543, 0.6822], ["O", 0.6068, 0.8679, 0.5785], ["Be", 0.209, 0.3032, 0.8], ["O", 0.642, 0.8532, 0.67], ["Be", 0.423, 0.2943, 0.8457], ["Be", 0.6896, 0.9833, 0.5695], ["Be", 0.597, 0.5912, 0.5974], ["Be", 0.3299, 0.6651, 0.7133], ["In", 0.1171, 0.5755, 0.613], ["Be", 0.2435, 0.083, 0.5709], ["O", 0.4848, 0.0183, 0.8105], ["In", 0.5426, 0.4624, 0.6877], ["O", 0.7916, 0.1272, 0.6707], ["O", 0.1999, 0.6318, 0.7324], ["O", 0.4974, 0.0032, 0.7226], ["O", 0.0824, 0.2864, 0.8252], ["Be", 0.6383, 0.9146, 0.9241], ["Be", 0.0039, 0.3358, 0.6594], ["O", 0.728, 0.7974, 0.482], ["O", 0.1426, 0.7441, 0.6436], ["O", 0.2226, 0.8199, 0.4777], ["O", 0.3968, 0.3792, 0.9876], ["Be", 0.1386, 0.9307, 0.5061], ["O", 0.6536, 0.1109, 0.5858], ["O", 0.7776, 0.3743, 0.7526], ["O", 0.6971, 0.4233, 0.8514], ["O", 0.4476, 0.4463, 0.8539], ["O", 0.8027, 0.9817, 0.5405], ["O", 0.563, 0.5885, 0.7412], ["O", 0.1153, 0.6398, 0.4365], ["O", 0.0407, 0.1957, 0.6647], ["O", 0.0778, 0.0145, 0.8171], ["O", 0.9173, 0.2182, 0.541], ["In", 0.168, 0.639, 0.8023], ["O", 0.7699, 0.3089, 0.4787], ["Be", 0.4009, 0.597, 0.629], ["O", 0.1543, 0.5116, 0.8506], ["O", 0.5119, 0.4922, 0.6188], ["O", 0.6101, 0.5889, 0.5447], ["Be", 0.1536, 0.8483, 0.9358], ["In", 0.8436, 0.5342, 0.6761], ["O", 0.9851, 0.2642, 0.9538], ["Be", 0.8935, 0.7255, 0.7589], ["O", 0.1539, 0.2169, 0.5874], ["O", 0.7754, 0.6631, 0.7864], ["O", 0.1213, 0.1125, 0.9827], ["Be", 0.8966, 0.6262, 0.8195], ["In", 0.4527, 0.7161, 0.9042], ["O", 0.5367, 0.8144, 0.9539], ["O", 0.5907, 0.8301, 0.7721], ["In", 0.2063, 0.4411, 0.7037], ["In", 0.0851, 0.7694, 0.7039], ["Be", 0.935, 0.0981, 0.6525], ["O", 0.2244, 0.9853, 0.6092], ["O", 0.8438, 0.673, 0.5492], ["O", 0.2282, 0.0312, 0.5228], ["O", 0.8333, 0.8627, 0.756], ["O", 0.2981, 0.5739, 0.5964], ["Be", 0.5108, 0.1178, 0.5982], ["O", 0.7417, 0.8209, 0.9036]]}, "structure_after_r2scan": {"lattice_angstrom": [[10.88, 0.0, 0.0], [0.0, 10.88, 0.0], [0.0, 0.0, 31.344]], "sites_fractional": [["Si", 0.0286, 0.0235, 0.433], ["Si", 0.2445, 0.2232, 0.4364], ["Si", 0.0205, 0.5198, 0.4326], ["Si", 0.2122, 0.7471, 0.4293], ["Si", 0.5172, 0.0228, 0.4372], ["Si", 0.7219, 0.2347, 0.4356], ["Si", 0.5067, 0.5203, 0.4337], ["Si", 0.7116, 0.731, 0.431], ["Si", 0.1318, 0.3717, 0.3937], ["Si", 0.3766, 0.1208, 0.3902], ["Si", 0.1191, 0.8864, 0.3846], ["Si", 0.3665, 0.6318, 0.3922], ["Si", 0.6176, 0.3763, 0.3914], ["Si", 0.8716, 0.1276, 0.3945], ["Si", 0.617, 0.8806, 0.3902], ["Si", 0.8665, 0.6213, 0.3927], ["Si", 0.0003, 0.2502, 0.3494], ["Si", 0.2543, 0.002, 0.345], ["Si", 0.9929, 0.7482, 0.3473], ["Si", 0.2496, 0.499, 0.3481], ["Si", 0.4975, 0.25, 0.3471], ["Si", 0.7523, 0.001, 0.3484], ["Si", 0.4961, 0.7505, 0.3475], ["Si", 0.7462, 0.497, 0.3475], ["Si", 0.125, 0.125, 0.3037], ["Si", 0.375, 0.375, 0.3037], ["Si", 0.125, 0.625, 0.3037], ["Si", 0.375, 0.875, 0.3037], ["Si", 0.625, 0.125, 0.3037], ["Si", 0.875, 0.375, 0.3037], ["Si", 0.625, 0.625, 0.3037], ["Si", 0.875, 0.875, 0.3037], ["Si", 0.0, 0.0, 0.2603], ["Si", 0.25, 0.25, 0.2603], ["Si", 0.0, 0.5, 0.2603], ["Si", 0.25, 0.75, 0.2603], ["Si", 0.5, 0.0, 0.2603], ["Si", 0.75, 0.25, 0.2603], ["Si", 0.5, 0.5, 0.2603], ["Si", 0.75, 0.75, 0.2603], ["Si", 0.125, 0.375, 0.2169], ["Si", 0.375, 0.125, 0.2169], ["Si", 0.125, 0.875, 0.2169], ["Si", 0.375, 0.625, 0.2169], ["Si", 0.625, 0.375, 0.2169], ["Si", 0.875, 0.125, 0.2169], ["Si", 0.625, 0.875, 0.2169], ["Si", 0.875, 0.625, 0.2169], ["Si", 0.0, 0.25, 0.1736], ["Si", 0.25, 0.0, 0.1736], ["Si", 0.0, 0.75, 0.1736], ["Si", 0.25, 0.5, 0.1736], ["Si", 0.5, 0.25, 0.1736], ["Si", 0.75, 0.0, 0.1736], ["Si", 0.5, 0.75, 0.1736], ["Si", 0.75, 0.5, 0.1736], ["Si", 0.125, 0.125, 0.1302], ["Si", 0.375, 0.375, 0.1302], ["Si", 0.125, 0.625, 0.1302], ["Si", 0.375, 0.875, 0.1302], ["Si", 0.625, 0.125, 0.1302], ["Si", 0.875, 0.375, 0.1302], ["Si", 0.625, 0.625, 0.1302], ["Si", 0.875, 0.875, 0.1302], ["Si", 0.996, 0.0029, 0.0886], ["Si", 0.2534, 0.2514, 0.0829], ["Si", 0.0063, 0.496, 0.0846], ["Si", 0.2542, 0.7469, 0.0856], ["Si", 0.4964, 0.001, 0.085], ["Si", 0.7498, 0.2501, 0.0863], ["Si", 0.5034, 0.4982, 0.0856], ["Si", 0.7576, 0.7436, 0.0886], ["Si", 0.1267, 0.3761, 0.0353], ["Si", 0.373, 0.1221, 0.0371], ["Si", 0.123, 0.8785, 0.0481], ["Si", 0.3902, 0.6325, 0.0397], ["Si", 0.6272, 0.3706, 0.0417], ["Si", 0.871, 0.1222, 0.0427], ["Si", 0.6343, 0.8721, 0.0481], ["Si", 0.8795, 0.6204, 0.0426], ["Si", 0.0192, 0.2185, 0.0014], ["Si", 0.2208, 0.0039, 0.9986], ["Si", 0.9835, 0.7753, 0.0052], ["Si", 0.3164, 0.5012, 0.9866], ["Si", 0.4909, 0.2633, 0.9957], ["Si", 0.7647, 0.9745, 0.0025], ["Si", 0.5537, 0.732, 0.0004], ["Si", 0.7432, 0.5078, 0.9994], ["O", 0.8859, 0.1267, 0.8422], ["O", 0.4653, 0.4699, 0.4805], ["Be", 0.8349, 0.6783, 0.5981], ["O", 0.0114, 0.9399, 0.476], ["Be", 0.4846, 0.3492, 0.5919], ["O", 0.8118, 0.4476, 0.9594], ["O", 0.8706, 0.8696, 0.9882], ["Be", 0.3756, 0.9135, 0.7396], ["Be", 0.3819, 0.3236, 0.5148], ["Be", 0.0877, 0.508, 0.5169], ["O", 0.6997, 0.6382, 0.6205], ["O", 0.2065, 0.589, 0.5191], ["O", 0.8112, 0.42, 0.5496], ["In", 0.8839, 0.0106, 0.789], ["In", 0.5752, 0.7592, 0.5192], ["O", 0.917, 0.3118, 0.614], ["Be", 0.2826, 0.5156, 0.5515], ["In", 0.9151, 0.8578, 0.9142], ["O", 0.8335, 0.6155, 0.8643], ["Be", 0.5457, 0.0712, 0.8514], ["O", 0.9366, 0.3952, 0.8874], ["Be", 0.1361, 0.9836, 0.8631], ["In", 0.6681, 0.4806, 0.7844], ["O", 0.976, 0.4165, 0.6985], ["O", 0.9851, 0.6939, 0.7925], ["O", 0.924, 0.4665, 0.8138], ["Be", 0.8362, 0.122, 0.8881], ["Be", 0.7241, 0.675, 0.8868], ["O", 0.3298, 0.2263, 0.8072], ["Be", 0.1596, 0.2195, 0.64], ["In", 0.9613, 0.3357, 0.7642], ["O", 0.0703, 0.8277, 0.5438], ["O", 0.5729, 0.0018, 0.8928], ["Be", 0.3688, 0.0224, 0.5159], ["Be", 0.1703, 0.9258, 0.7861], ["In", 0.284, 0.4362, 0.8905], ["O", 0.5337, 0.2702, 0.7152], ["Be", 0.1665, 0.3273, 0.5651], ["O", 0.5479, 0.2116, 0.8467], ["O", 0.4973, 0.2372, 0.6217], ["In", 0.8965, 0.8222, 0.5158], ["O", 0.5977, 0.6065, 0.8872], ["O", 0.16, 0.3298, 0.7541], ["O", 0.9229, 0.5544, 0.6132], ["Be", 0.7142, 0.7764, 0.7748], ["O", 0.911, 0.0461, 0.9215], ["O", 0.0471, 0.7566, 0.9578], ["O", 0.3882, 0.7683, 0.7278], ["Be", 0.0273, 0.4042, 0.8476], ["O", 0.4804, 0.0003, 0.6406], ["O", 0.0985, 0.8679, 0.8905], ["O", 0.2826, 0.0267, 0.855], ["O", 0.0631, 0.4339, 0.5607], ["Be", 0.8386, 0.3078, 0.5188], ["O", 0.5081, 0.3397, 0.5435], ["O", 0.2854, 0.3749, 0.547], ["O", 0.1277, 0.1307, 0.4456], ["Be", 0.5418, 0.9304, 0.6779], ["Be", 0.8745, 0.075, 0.5544], ["O", 0.4689, 0.7147, 0.627], ["Be", 0.5141, 0.717, 0.7456], ["O", 0.2419, 0.8085, 0.8082], ["In", 0.1076, 0.0793, 0.7158], ["Be", 0.0258, 0.1283, 0.9291], ["O", 0.6414, 0.6153, 0.9857], ["O", 0.6893, 0.0023, 0.959], ["O", 0.7085, 0.391, 0.6634], ["O", 0.2471, 0.1734, 0.6784], ["In", 0.4292, 0.148, 0.6807], ["O", 0.3919, 0.7552, 0.5366], ["O", 0.4044, 0.0605, 0.5638], ["O", 0.7261, 0.1976, 0.9009], ["O", 0.694, 0.0513, 0.77], ["O", 0.6215, 0.1271, 0.4476], ["In", 0.0499, 0.8854, 0.6079], ["O", 0.3252, 0.2567, 0.8889], ["Be", 0.0314, 0.1468, 0.8421], ["Be", 0.3465, 0.0822, 0.8034], ["In", 0.3903, 0.8666, 0.5949], ["O", 0.6047, 0.6322, 0.4482], ["O", 0.4636, 0.9706, 0.4821], ["Be", 0.5721, 0.4819, 0.8676], ["Be", 0.9024, 0.3697, 0.9335], ["O", 0.3235, 0.5679, 0.9381], ["In", 0.7152, 0.1898, 0.726], ["Be", 0.9898, 0.1993, 0.584], ["O", 0.8994, 0.685, 0.7067], ["Be", 0.2484, 0.1449, 0.8813], ["O", 0.1746, 0.4496, 0.9914], ["Be", 0.573, 0.9703, 0.7701], ["Be", 0.5455, 0.4552, 0.5205], ["O", 0.8777, 0.8014, 0.6184], ["O", 0.285, 0.0055, 0.7637], ["O", 0.5433, 0.1985, 0.9548], ["Be", 0.7632, 0.5482, 0.54], ["Be", 0.2705, 0.7154, 0.5136], ["Be", 0.6097, 0.7598, 0.6261], ["O", 0.0908, 0.902, 0.7446], ["In", 0.3861, 0.867, 0.8486], ["In", 0.8209, 0.8653, 0.679], ["O", 0.987, 0.9593, 0.6728], ["In", 0.7289, 0.2369, 0.6208], ["O", 0.9394, 0.067, 0.6001], ["O", 0.9465, 0.1477, 0.7476], ["Be", 0.629, 0.1153, 0.9283], ["O", 0.2474, 0.9174, 0.9575], ["O", 0.1424, 0.3795, 0.643], ["O", 0.9969, 0.4822, 0.4816], ["Be", 0.9214, 0.4283, 0.582], ["Be", 0.6632, 0.2688, 0.8651], ["O", 0.1081, 0.1229, 0.8882], ["Be", 0.8383, 0.4676, 0.8613], ["O", 0.328, 0.2465, 0.4779], ["O", 0.3573, 0.5412, 0.6815], ["O", 0.608, 0.8498, 0.5781], ["Be", 0.2026, 0.279, 0.7975], ["O", 0.6396, 0.8337, 0.6701], ["Be", 0.4201, 0.2798, 0.8456], ["Be", 0.688, 0.9678, 0.5695], ["Be", 0.6018, 0.5646, 0.5953], ["Be", 0.3251, 0.6482, 0.7144], ["In", 0.1147, 0.5638, 0.6132], ["Be", 0.2427, 0.0604, 0.5697], ["O", 0.4808, 0.0046, 0.8112], ["In", 0.5344, 0.4447, 0.6862], ["O", 0.7859, 0.1107, 0.6694], ["O", 0.1965, 0.6137, 0.736], ["O", 0.493, 0.9849, 0.7221], ["O", 0.0784, 0.2765, 0.8246], ["Be", 0.6328, 0.9036, 0.9249], ["Be", 0.9991, 0.3264, 0.6577], ["O", 0.7332, 0.7932, 0.4787], ["O", 0.1358, 0.7289, 0.6454], ["O", 0.2286, 0.8039, 0.4772], ["O", 0.4024, 0.3806, 0.9809], ["Be", 0.1388, 0.9087, 0.5065], ["O", 0.6517, 0.0963, 0.5857], ["O", 0.7684, 0.3523, 0.7537], ["O", 0.6926, 0.4111, 0.8504], ["O", 0.446, 0.4342, 0.8534], ["O", 0.7986, 0.9679, 0.5396], ["O", 0.5504, 0.573, 0.7406], ["O", 0.1108, 0.6391, 0.4344], ["O", 0.0304, 0.187, 0.6649], ["O", 0.0749, 0.008, 0.817], ["O", 0.9147, 0.2026, 0.5395], ["In", 0.1589, 0.6427, 0.8058], ["O", 0.7692, 0.3035, 0.4771], ["Be", 0.398, 0.5881, 0.628], ["O", 0.1515, 0.4997, 0.8489], ["O", 0.5047, 0.4782, 0.6164], ["O", 0.6147, 0.5656, 0.5433], ["Be", 0.1486, 0.8405, 0.9354], ["In", 0.8356, 0.5294, 0.672], ["O", 0.9792, 0.2597, 0.9529], ["Be", 0.8861, 0.7138, 0.7572], ["O", 0.1466, 0.1995, 0.5873], ["O", 0.7687, 0.6456, 0.7832], ["O", 0.1124, 0.106, 0.9811], ["Be", 0.8866, 0.6125, 0.8172], ["In", 0.4441, 0.7018, 0.9077], ["O", 0.5297, 0.8053, 0.9548], ["O", 0.5831, 0.8136, 0.773], ["In", 0.1939, 0.4345, 0.7032], ["In", 0.0834, 0.7567, 0.7059], ["Be", 0.9301, 0.0856, 0.6517], ["O", 0.225, 0.9613, 0.6069], ["O", 0.8324, 0.6669, 0.5472], ["O", 0.2272, 0.012, 0.5221], ["O", 0.8257, 0.8495, 0.7561], ["O", 0.2932, 0.5732, 0.5955], ["Be", 0.5085, 0.1028, 0.5972], ["O", 0.7359, 0.8084, 0.9042]]}, "definitions": "The barrier for holes is the channel's valence edge less the insulator's, and that for electrons is the insulator's conduction edge less the channel's. By our own rule, the glass's valence edge passes over one filled level for every 20 anions, which in oxides usually puts it 0.2 to 0.7 eV under the highest, and with nitrogen can put it further. Its conduction edge passes over up to as many empty levels that are spread over fewer than ten atoms.", "notes_on_the_results": {"why_null": "Most of this design's stacks have no gap, so charge can cross their interfaces and pin the line-up. The mean barriers are left null, as are those of each stack with no gap."}, "run_times": ["r²SCAN and HSE06 on the channel's crystal in our DFT code (8 atoms): 26 s on 16 vCPUs (Intel Xeon).", "melt, quench and vibrations of the glass with PET-MAD, 6 runs (142 atoms): 2,126 to 3,503 s each on 4 vCPUs (AMD EPYC, Intel Xeon).", "r²SCAN relaxation of the glass in our DFT code, 6 runs (142 atoms): 213 to 849 s each on 16 vCPUs (AMD EPYC).", "levels of the glass in our DFT code, once with HSE06 and twice with dielectric-dependent PBE0, 6 runs (142 atoms): 196 to 513 s each on 16 vCPUs (AMD EPYC).", "melt and quench of the insulator on the channel with PET-MAD, 10 runs (261 atoms): 742 to 6,594 s each on 16 vCPUs (AMD EPYC, Intel Xeon).", "r²SCAN relaxation of the stack in our DFT code, 10 runs (261 atoms): 170 to 420 s each on 16 vCPUs (AMD EPYC, Intel Xeon)."]}